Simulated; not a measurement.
{"formula": "InGa3N4", "space_group": "Cm", "property": "large polarons", "method": {"name": "r²SCAN, by Fröhlich's model and Feynman's solution of it, from the band masses, the Born charges and the vibrations at Γ", "program": "dft", "known_error": "In our tests on six simple semiconductors and halides, the electrons' coupling lay within 20% of the value that follows from measurements in five (listed by Devreese, arXiv:cond-mat/0004497) and was half of it in CuCl (whose measured phonon we took from memory), and holes, edges of d or f bands and compounds of Pb, Bi or Po weren't tested."}, "notes": ["Spin–orbit coupling is left out. Where an edge is made of the levels of In, other than s levels, it can change that carrier's mass severalfold, and the other values change with the mass.", "Masses are in electron masses, at the polar phonons' energy from each band edge, and α is the Fröhlich coupling. The model leaves out short-range forces, which can trap a carrier whatever its α.", "The remaining notes are on the crystal's structure and ground state.", "The gap in r²SCAN is typically 20 to 30% too narrow, by our tests."], "caution": "Some of these results are doubtful; see the notes after them.", "structure": {"cell": {"a": 12.063, "b": 3.266, "c": 5.681, "beta": 117.8}, "sites": [["In", "2a", 0, 0, 0], ["Ga", "2a", 0.2459, 0, 0.5812], ["Ga", "2a", 0.4981, 0, 0.5038], ["Ga", "2a", 0.7542, 0, 0.0913], ["N", "2a", 0.1994, 0, 0.1997], ["N", "2a", 0.4265, 0, 0.7427], ["N", "2a", 0.6864, 0, 0.6925], ["N", "2a", 0.9374, 0, 0.2919]], "relaxed_in": "r²SCAN", "starting_structure": "an ordered model of a disordered alloy, made by putting other elements into a structure from the Materials Project or the Crystallography Open Database and relaxing it with the learned potential PET-OMat"}, "values": {"electron_frohlich_coupling": 0.359, "electron_polaron_binding_meV": 30, "electron_polaron_mass_m_e": 0.16, "hole_frohlich_coupling": 1.05, "hole_polaron_binding_meV": 89, "hole_polaron_mass_m_e": 1.5, "mean_longitudinal_polar_phonon_meV": 84}, "ground_state": {"method": "r²SCAN", "program": "dft", "energy_above_hull_meV_per_atom": 55, "magnetic_order": "none"}, "notes_on_the_results": {"notes": ["ε∞ is 6.02 and ε₀ is 10.9, and 1/ε∞ − 1/ε₀, as a mean over directions, is 0.0740. The longitudinal polar modes that screen most lie at about 85 meV.", "Electrons, at Γ: the conductivity mass is 0.15, and α uses ⟨√m⟩² = 0.14. Summed over the polar modes, α is 0.36, and with a mean phonon of 84 meV the length √(ħ/2mω) is 17.7 Å. The polaron is bound by 30.3 meV, and its mass is 0.16.", "Holes, at Γ: the conductivity mass is 1.2, and α uses ⟨√m⟩² = 1.2. Summed over the polar modes, α is 1.05, and with a mean phonon of 84 meV the length √(ħ/2mω) is 6.1 Å. The polaron is bound by 89.0 meV, and its mass is 1.5. With the band's anisotropy, the coupling adds to the polaron's mass, to first order, as α = 1.33 would in a round band. By direction and band, the masses run from about 0.17 to 2.6 or more, so one mass stands for them only roughly.", "Each band within 0.12 eV of an edge is calculated out to 0.4 Å⁻¹ from it, and interpolated smoothly between the calculated directions. The conductivity mass is from the carriers' mean squared speed in those bands, by Boltzmann's weights. Their kT is set to two fifths of the phonons' energy, so that a parabolic band's current would be carried at that energy.", "For the coupling and the range of masses, a band is taken as a parabola in each direction, which understates α and the polaron's mass where it flattens further out. Where it doesn't reach the phonons' energy, the parabola is fitted where it comes nearest to that, and is rough. In the coupling, a split-off band counts by its Boltzmann factor at 300 K, or is left out if it's over 0.04 eV away and flat in some direction. A polaron's mass is the conductivity mass times the factor that Feynman's whole solution gives for the ellipsoid that best fits its band.", "With so narrow a calculated gap, ε∞ and a light band's mass can be far off, and the polarons' values with them."]}, "run_times": {"this_property": ["r²SCAN DFPT Γ-point phonons, permittivity and Born charges with their ground state (8 atoms, 240 k-points, 1,080-point k-mesh for the density and further k-points of its own for the field's response): 61 s on 16 vCPUs (AMD EPYC).", "r²SCAN single point with band energies, 4 runs (8 atoms, 96 k-points): from 6 s (bands at 10 k-points) to 14 s (bands at 105 k-points) on 4 vCPUs (AMD EPYC), summing to 34 s.", "Together these used 19 vCPU-minutes."]}}